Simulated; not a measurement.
{"step": "Mo((CH3)3CN)2(N(CH3)2)2* → Mo(CH3C(CH2)(CH3)N)((CH3)3CN)(N(CH3)2)2* + H*", "covered_by": "H*, 16 in the cell, or 9.1 a nm²", "face": "Mo(110)", "about": "Part of a network of reactions for the thermal atomic layer deposition of Mo on itself. The slab was cut from the crystal at rev-vdW-DF2's lattice (a = 3.149 Å), and is 6.7 Å thick, with its lowest 50% of atoms held. In rev-vdW-DF2's tests of this slab with Cl, CO and an adatom, a finer k-mesh than the energies' moved an energy of adsorption by up to 0.03 eV (1.5%), a wider cell (where the site was the same) by 0.02 eV (0.8%), and more held layers by 0.02 eV (0.9%), where the percentages are of those energies' mean size. ", "method": "Plane-wave PAW DFT in our DFT code. rev-vdW-DF2 made the structures and vibrations, from starts that learned potentials proposed, and r²SCAN+rVV10, optB88-vdW and RPBE are single points on those structures. optB88-vdW is close kin to rev-vdW-DF2, so their agreement shows little. RPBE has no dispersion, so it binds large fragments too weakly, to the slab and to each other. A star marks what is adsorbed. Energies are electronic, with no zero-point energy unless they say so. PET-MAD ran with D3 dispersion. The slab is Mo100, with its lowest 50 atoms held, in a cell of 1.75 nm² by 25 Å, with a dipole correction. Its k-mesh is 2×2 shifted for structures and 3×3 for energies, which are extrapolated from a Gaussian smearing of 0.2 eV. Each energy had a search for lower electronic states. rev-vdW-DF2's also tested for a magnet, and the other methods have spin only where it found one. In a bond or a structure the slab's atoms are marked (s) and the layer's (l), and z is from the slab's highest atom under the layer alone. Atoms count as bonded within 1.22 times the sum of their covalent radii plus 0.1 Å, and hollows of different stacking aren't told apart. Wavenumbers are with the slab held still, so by the reduced mass the stretch of a bond to one of its atoms is too low, by up to about half where that atom is much the lighter. The layer is held still too, so the stretch of a heavy atom's bond to one of its light atoms can be several times too low. The layer's copies are spectators, and whatever the equation names is added to them. Every structure has that same count, which stay whole on the slab but are arranged anew, and its energy is taken against the layer alone, as its own search arranged it, which needn't be the lowest way. What is added can squeeze the spectators into the rest of a small cell, which can cost more than on a wide face at this coverage. Only a metal atom that is added, bare or in a complex, may bond to spectators, and not if one of its ligands is their like. Any other bond to one counts as another species, and so as another step. Whether such a layer would form, or last at a process's temperature, isn't tested here. Each reactant and product is at its lowest found, in a cell of its own with the whole layer. But Mo((CH3)3CN)2(N(CH3)2)2* was sought by landing the free molecule, so a lower form may lie behind a barrier. A path may pass through such a form, and the values still count from the given one.", "the_layer_alone_in_rev-vdW-DF2": {"copies_by_their_bonds": {"H to 3 Mo": 16}}, "search": "The learned potential PET-MAD began 18 scans and 40 guesses with the bonds half made, tried tops in 80 further arrangements of the spectators, and refined the lowest. DFT tried 1 of its lowest paths, and a lower one may exist. Moves between sites, of the spectators too, are taken to be faster than the step.", "known_errors": ["Against 15 barriers of small molecules on Ru, Rh, Ir and NiAl, derived from measurements (three are those of functionals that match molecular beams, one of them RPBE), the mean absolute error was 0.41 eV (46% of the mean size) in rev-vdW-DF2, 0.50 (55%) in r²SCAN+rVV10, 0.35 (39%) in optB88-vdW and 0.16 (18%) in RPBE. On average rev-vdW-DF2 put the 7 from the gas 0.56 eV (77%) too low, the 5 splittings on the surface 0.29 eV (31%) too low and the 3 recombinations 0.28 eV (22%) too high. In rev-vdW-DF2, 29 differences between them of over 0.2 eV (0.87 on average) were 58% off, and 86% had the right sign. So rev-vdW-DF2 missed our pass mark (0.2 eV and 25%, with differences under 50% off and 85% right in sign). RPBE met it. Trends between faces are barely tested. No measured case had a halogen, a precursor or a large ligand, or was on Mo or a silicide.", "In all 26 whole reactions that were checked against tabulated enthalpies (of metal halides, carbonyls and RuO₄), all four methods put the way from the gaseous precursor to the film too far uphill, by a mean 1.6 to 1.9 eV a molecule (47% to 57% of the mean size). Their spread doesn't show this error, and how it's shared among the steps is unknown.", "That check is of clean faces. Among spectators only two values were checked, water's binding among O on Ru and CO's barrier to burning among O on Rh (with 0.44 of a layer, against the measured 0.5), and the mean absolute error was 0.18 eV (20% of the mean size) in rev-vdW-DF2, 0.33 (37%) in r²SCAN+rVV10, 0.18 (21%) in optB88-vdW and 0.27 (30%) in RPBE. These are too few for a pass.", "A lower arrangement may exist. A fragment that is no step's reactant has seldom had such a start.", "Of 161 random states and tops on covered faces, a search twice as long from another seed found one lower by over 0.1 eV for 29 (18%), by 1.12 eV at most, and only a higher one for 25. It found one for 1 of the 2 that had none.", "In 14 random cases with no spin in the narrower cells, VASP's r²SCAN+rVV10 gave the saddles' heights over their two ends within 0.008 eV of this program's on average (1.0% of their mean size), and 0.04 eV at worst."], "outcome": "The top is a saddle that was converged on DFT's forces, with a negative curvature along its mode. DFT relaxations from its two sides gave the structures before and after it. Those could stop at 0.05 eV/Å, so either may be a shelf and no true minimum.", "top_above_the_reactants_eV": {"covered": {"rev-vdW-DF2": 0.93, "r²SCAN+rVV10": 0.99, "optB88-vdW": 1.02, "RPBE": 1.12, "range": "0.19 eV, 19% of their mean size (0.09 eV without RPBE)"}, "clean": {"rev-vdW-DF2": 0.76, "r²SCAN+rVV10": 0.8, "optB88-vdW": 0.86, "RPBE": 0.95}}, "top_above_the_free_molecule_eV": {"covered": {"rev-vdW-DF2": -3.23, "r²SCAN+rVV10": -3.81, "optB88-vdW": -3.18, "RPBE": 1.31, "range": "5.12 eV, 178% of their mean size (0.63 eV without RPBE)", "signs": "differ, but only by RPBE's"}, "clean": {"rev-vdW-DF2": -3.92, "r²SCAN+rVV10": -4.48, "optB88-vdW": -3.82, "RPBE": 0.51}}, "rise_of_the_top_from_the_clean_face_eV": {"rev-vdW-DF2": 0.68, "r²SCAN+rVV10": 0.67, "optB88-vdW": 0.64, "RPBE": 0.8, "range": "0.16 eV, 23% of their mean size (0.04 eV without RPBE)", "signs": "agree"}, "entrance": "PET-MAD pressed the molecule through the layer onto the slab and lifted it off in several ways, and DFT relaxed only the highest point of the lowest one or two, with the height of its centre held and springs that keep its bonds from stretching far, which can raise it. A point whose layer then moved by over 0.8 Å is passed over, so the easiest way in may be lower. It lay 2.8 Å from the slab, and at -0.58 eV against the free molecule in rev-vdW-DF2. So no clear barrier over the gas was seen, but the potential may hide one further in.", "rates": {"about": "By transition-state theory, at kT/h over the highest in free energy of the top and the two sides, with no tunnelling, diffusion or count of equivalent paths. Where two fragments meet, a constant is per site, and is to be multiplied by both coverages. The adsorbate's atoms vibrate harmonically on a rigid slab, with imaginary modes and those under 50 cm⁻¹ raised to that, which understates the entropy of what is loosely bound. They leave out the layer's own vibrations and the entropy of its arrangements. The products apart have no energy here, so no rise to them is counted.", "°C": [200, 300, 400], "forward": {"rev-vdW-DF2_zero_point_change_to_the_top_eV": -0.16, "rev-vdW-DF2_prefactor_over_the_top_at_300_°C_per_s": "2.0e+12", "log10_rate_constant_per_s": {"rev-vdW-DF2": [4.0, 5.5, 6.5], "r²SCAN+rVV10": [3.3, 4.9, 6.1], "optB88-vdW": [3.0, 4.7, 5.8], "RPBE": [2.0, 3.8, 5.1], "range": [2.0, 1.7, 1.4], "range_without_RPBE": [1.0, 0.8, 0.7]}}, "from_the_gas": {"about": "Of an ideal gas that is trapped at every collision, and then either leaves or takes this step, on 15 sites a nm². It assumes a free way to where the path begins, which may be a ready hole in the layer, so the real chance may be orders of magnitude lower.", "collisions_per_site_and_s_at_10_Pa": [4500.0, 4100.0, 3700.0], "log10_chance_per_collision_if_the_way_in_is_free": {"rev-vdW-DF2": [0.0, 0.0, 0.0], "r²SCAN+rVV10": [0.0, 0.0, 0.0], "optB88-vdW": [0.0, 0.0, 0.0], "RPBE": [-24.9, -22.6, -21.0], "range": [24.9, 22.6, 21.0], "range_without_RPBE": [0.0, 0.0, 0.0]}}}, "in_rev-vdW-DF2": {"apart": {"Mo((CH3)3CN)2(N(CH3)2)2*": "Mo to 4 Mo; N to 1 Mo (×4)", "H*": "H to 3 Mo"}, "along_the_path": {"before": {"eV_against_the_top_on_the_structures_mesh": -0.8, "parting_C2–H4_Å": 1.11, "bonded": "Mo to 4 Mo; N to 1 Mo (×4)"}, "top": {"eV_against_the_top_on_the_structures_mesh": 0.0, "parting_C2–H4_Å": 1.56, "bonded": "Mo to 4 Mo; C to 1 Mo; H to 1 Mo; N to 1 Mo (×4)"}, "after": {"eV_against_the_top_on_the_structures_mesh": -0.51, "parting_C2–H4_Å": 2.34, "bonded": "Mo to 4 Mo; C to 1 Mo; H to 3 Mo; N to 1 Mo (×4)"}}, "at_the_top": {"bonds_to_the_slab_Å": {"Mo1–Mo(s)": [2.69, 2.7, 2.77, 2.78], "C2–Mo(s)": [2.45], "H4–Mo(s)": [1.84], "N15–Mo(s)": [1.98], "N29–Mo(s)": [1.96], "N34–Mo(s)": [2.23], "N43–Mo(s)": [2.22]}, "own_bonds_Å": {"C2–C6": 1.54, "C6–C7": 1.54, "C6–C11": 1.54, "Mo1–N15": 2.05, "C6–N15": 1.48, "C16–C20": 1.55, "C20–C21": 1.54, "C20–C25": 1.54, "Mo1–N29": 2.05, "C20–N29": 1.5, "Mo1–N34": 2.19, "C30–N34": 1.46, "N34–C35": 1.47, "Mo1–N43": 2.19, "C39–N43": 1.46, "N43–C44": 1.47}, "bader_charge_e": -1.73, "bader_charges_e": {"Mo1": 1.2, "C2": -0.21, "C6": 0.36, "C7": 0.02, "C11": 0.02, "N15": -1.12, "C16": 0.02, "C20": 0.34, "C21": 0.02, "C25": 0.01, "N29": -1.1, "C30": 0.28, "N34": -1.1, "C35": 0.3, "C39": 0.29, "N43": -1.1, "C44": 0.28}, "work_function_eV": {"the_layer_alone": 4.84, "with_it": 3.62}, "wavenumbers_cm-1": "1078i 74 83 85 96 112 122 132 133 149 156 168 180 189 193 198 207 213 225 229 236 245 253 261 274 282 287 289 296 299 312 331 343 346 360 381 408 410 411 422 428 497 501 511 526 533 540 550 570 619 707 768 793 881 885 886 889 908 917 930 936 940 960 999 1002 1005 1007 1009 1053 1056 1058 1106 1109 1115 1118 1120 1142 1153 1171 1171 1175 1178 1190 1327 1332 1333 1346 1350 1359 1364 1381 1386 1391 1394 1395 1408 1413 1415 1418 1420 1423 1427 1432 1432 1437 1440 1450 1455 1459 1466 1476 1590 2813 2831 2858 2866 2868 2873 2884 2907 2914 2928 2929 2930 2936 2939 2944 2947 2953 2983 2991 2993 2995 2998 3000 3005 3016 3034 3057 3065 3072", "to_the_nearest_spectators_Å": ["H37–H(l) 2.09", "H13–H(l) 2.11", "H5–H(l) 2.21"], "structure_Å": "Mo1 0.00 0.00 2.14; C2 -2.75 3.38 2.52; H3 -3.54 3.91 3.06; H4 -3.76 3.08 1.36; H5 -1.84 4.00 2.61; C6 -2.53 1.96 3.10; C7 -1.91 2.02 4.51; H8 -1.73 1.00 4.88; H9 -2.59 2.53 5.21; H10 -0.96 2.57 4.51; C11 -3.92 1.32 3.28; H12 -3.88 0.41 3.90; H13 -4.38 1.04 2.32; H14 -4.60 2.03 3.77; N15 -1.67 1.19 2.18; C16 3.76 -1.24 3.79; H17 3.84 -0.18 4.05; H18 4.32 -1.42 2.87; H19 4.24 -1.81 4.60; C20 2.30 -1.71 3.64; C21 2.37 -3.25 3.67; H22 1.39 -3.74 3.70; H23 2.92 -3.57 4.57; H24 2.93 -3.63 2.80; C25 1.47 -1.22 4.84; H26 1.92 -1.55 5.79; H27 0.44 -1.62 4.80; H28 1.42 -0.12 4.87; N29 1.65 -1.19 2.40; C30 0.76 3.09 2.61; H31 0.64 3.20 3.71; H32 -0.24 3.26 2.16; H33 1.47 3.88 2.30; N34 1.28 1.78 2.23; C35 2.58 1.67 2.90; H36 2.45 1.52 3.99; H37 3.16 2.60 2.76; H38 3.16 0.83 2.49; C39 -0.81 -3.07 2.67; H40 0.19 -3.29 2.25; H41 -1.51 -3.88 2.37; H42 -0.73 -3.11 3.77; N43 -1.28 -1.78 2.19; C44 -2.64 -1.63 2.73; H45 -2.62 -1.43 3.82; H46 -3.16 -0.78 2.26; H47 -3.22 -2.56 2.58; Mo(s) -1.62 1.16 0.20; Mo(s) -0.88 -1.43 0.04; Mo(s) 1.09 1.33 0.06; Mo(s) 1.80 -1.25 0.45; Mo(s) -2.58 3.71 0.09; H(l) 4.18 2.94 0.97; H(l) -5.87 0.26 1.04; H(l) -2.17 5.47 1.00"}}, "notes": ["In RPBE the reactant lies above the free molecule at this structure, so barriers and rates from that state mean little there."], "run_times": ["a search for a fragment's layers with the learned potential PET-MAD (142 atoms): 2,122 s on 16 vCPUs (AMD EPYC).", "anneals by molecular dynamics, and relaxations with a learned potential, and not DFT (116 atoms): 119 s on one shared H100.", "relaxations with a learned potential, and not DFT (116 atoms): 2 s on one shared H100.", "rev-vdW-DF2 relaxation of a slab in our DFT code, 5 runs (116 atoms): 77 to 201 s each on 16 vCPUs (AMD EPYC).", "rev-vdW-DF2 single point on a slab in our DFT code, with a search for lower electronic states, 2 runs (116 atoms): 43 to 385 s each on 16 vCPUs (AMD EPYC).", "a search for a fragment's poses with the learned potential PET-MAD (147 atoms): 1,526 s on 16 vCPUs (AMD EPYC).", "a search for a step's saddles with the learned potential PET-MAD, 2 runs (147 to 163 atoms): 1,020 to 1,816 s each on 16 vCPUs (AMD EPYC).", "a search for a fragment's poses among spectators with the learned potential PET-MAD (163 atoms): 1,342 s on 16 vCPUs (AMD EPYC).", "rev-vdW-DF2 search for a saddle and its ends in our DFT code, with the learned potential PET-MAD choosing the steps (163 atoms): 1,168 s on 16 vCPUs (AMD EPYC).", "a run of our DFT code that needed more memory, 2 runs (116 to 163 atoms): 298 to 374 s each on 16 vCPUs (AMD EPYC).", "rev-vdW-DF2 single point on a slab in our DFT code, with a search for lower electronic states, 2 runs (116 to 163 atoms): 253 to 298 s each on 32 vCPUs (AMD EPYC).", "r²SCAN+rVV10 single point on a slab in our DFT code, with a search for lower electronic states, 2 runs (116 to 163 atoms): 295 to 301 s each on 16 vCPUs (AMD EPYC).", "optB88-vdW single point on a slab in our DFT code, with a search for lower electronic states, 2 runs (116 to 163 atoms): 85 to 137 s each on 16 vCPUs (AMD EPYC).", "RPBE single point on a slab in our DFT code, with a search for lower electronic states, 2 runs (116 to 163 atoms): 61 to 142 s each on 16 vCPUs (AMD EPYC).", "rev-vdW-DF2 force constants of an adsorbate by finite differences in our DFT code, 8 runs (163 atoms): 1,117 to 2,041 s each on 16 vCPUs (AMD EPYC)."]}